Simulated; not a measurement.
{"material": "amorphous Tb₁O₀.₉₁N₀.₃₉ on GaAs", "family": "amorphous insulators on silicon, germanium and other cubic channels", "design": {"channel": "GaAs", "host": "Tb", "guest": null, "share": 0.5, "nitrogen": 0.3}, "what": "one periodic stack of amorphous Tb₁O₀.₉₁N₀.₃₉ and GaAs(001), with two interfaces", "formula": "Ga48Tb54As40N24O57", "method": "A stack is periodic, with two abrupt interfaces on GaAs(001), and has no native oxide, interlayer, hydrogen or fixed charge. Both of the channel's faces end in Ga. The insulator has just enough extra anions to take the electrons of the faces' cut bonds. The insulator was melted and quenched between the faces by the learned potential PET-MAD, with every mass set to 25 u, under restraints that keep the channel whole, its back bonds free of anions, the anions apart and the film unpolarised. Then r²SCAN relaxed it for up to about eight steps at one k-point, with the channel's inner planes held, and lined up the two sides by the potentials at their atoms. The insulator's edges are medians over 6 cells of the glass alone, which PET-MAD quenched and r²SCAN relaxed. They are from PBE0 with 1/ε∞ of exact exchange, in one snapshot of PET-MAD's zero-point and 300 K vibrations. The channel's edges are HSE06's at r²SCAN's lattice, with the valence edge raised as spin–orbit coupling raises r²SCAN's. The code is our DFT code, but for the channel's lattice and spin–orbit shift and the glass's ε∞, which are VASP's.", "check_against_measurements": {"summary": "This method failed its check, against internal photoemission from one group on 12 channels and photoemission from seven groups on silicon. Between channels, a change in the insulator's conduction edge over the channel's valence edge was 0.68 eV off (root mean square), where 0.5 was allowed and predicting no change gives 0.70. A change of insulator was 0.69 eV off for electrons, against 0.64, and 0.87 for holes, against 0.92. Without silica, both were about twice as far off as predicting no change. Against internal photoemission, the conduction edges of insulators other than silica lay 0.5 eV too low on silicon, on average, and 0.5 eV too high on germanium. Barriers for holes were 0.7 eV too high on average, and Al₂O₃'s and HfO₂'s on silicon 0.9 to 2.3 eV too high. Nine of the alloy channels weren't compared, SiGe among them. The channel's gap, which the barrier for electrons subtracts, is unchecked, as are the density, the permittivity and the bonds.", "properties": {}}, "known_limit": "Where our DFT code holds a lanthanide's 4f shell in the core, it uses pslibrary's PAW files with an added f projector. That projector was set by agreement with VASP, so a repeat in VASP isn't wholly independent.", "caveats": ["The potential feels no long-range field, and it sets where the ions near the interface end up, and so the interface's dipole. Melting eight pairs again in r²SCAN moved their mean barriers by up to 0.7 eV, and the standard errors leave that out.", "A stack has a gap if r²SCAN gives it over 0.3 eV at its one k-point. The others are averaged in, and the mean is unsound if they are the majority.", "The learned potential treated Tb as Y. DFT has Tb with its 4f shell in the core, so the edges leave out any 4f levels.", "By our own rule, a cell is partly crystallised if its cations' strongest Bragg peak is over half a perfect crystal's. Glassy ones have 0.15 to 0.4 of it, and some lie between.", "The hybrid's gaps of these glasses can miss those of real films by about 2 eV either way. Silica's is 9.9 eV against a measured 8.9 (Afanas'ev and Stesmans, 2000)."], "this_stack": {"electron_barrier_ev": 1.297, "hole_barrier_ev": 0.669, "r2scan_gap_at_one_k_point_ev": 0.065}, "mean_of_all_stacks": {"electron_barrier_ev": 1.064, "hole_barrier_ev": 0.901, "percent_with_a_gap": 80.0}, "partly_crystallised": false, "strongest_bragg_peak_of_the_cations": 0.362, "mean_atom_of_the_channel_faces": {"bonds_to_insulator_anions": 1.812, "bonds_to_insulator_cations": 0.0, "bonds_along_the_face": 0.125, "share_with_under_four_bonds": 0.062}, "largest_force_left_ev_angstrom": 0.094, "quench_ps": 13.8, "structure_from_learned_potential": {"lattice_angstrom": [[11.336, 0.0, 0.0], [0.0, 11.336, 0.0], [0.0, 0.0, 32.984]], "sites_fractional": [["Ga", 0.0313, 0.074, 0.4346], ["Ga", 0.2678, 0.2612, 0.4218], ["Ga", 0.0121, 0.5209, 0.4287], ["Ga", 0.2205, 0.7426, 0.4381], ["Ga", 0.571, 0.0333, 0.4324], ["Ga", 0.6889, 0.2207, 0.4265], ["Ga", 0.461, 0.4715, 0.4339], ["Ga", 0.7872, 0.7783, 0.4323], ["As", 0.1243, 0.3816, 0.3853], ["As", 0.392, 0.1193, 0.3857], ["As", 0.1168, 0.889, 0.3933], ["As", 0.3706, 0.6347, 0.3911], ["As", 0.6166, 0.3858, 0.3863], ["As", 0.8737, 0.1454, 0.3899], ["As", 0.6448, 0.8798, 0.3869], ["As", 0.8818, 0.6354, 0.3858], ["Ga", 0.0022, 0.2564, 0.3435], ["Ga", 0.2528, 0.9998, 0.3462], ["Ga", 0.0064, 0.76, 0.3444], ["Ga", 0.2536, 0.5073, 0.3448], ["Ga", 0.5013, 0.2522, 0.3426], ["Ga", 0.7614, 0.0063, 0.3442], ["Ga", 0.5034, 0.7523, 0.3463], ["Ga", 0.7534, 0.505, 0.3442], ["As", 0.125, 0.125, 0.3007], ["As", 0.375, 0.375, 0.3007], ["As", 0.125, 0.625, 0.3007], ["As", 0.375, 0.875, 0.3007], ["As", 0.625, 0.125, 0.3007], ["As", 0.875, 0.375, 0.3007], ["As", 0.625, 0.625, 0.3007], ["As", 0.875, 0.875, 0.3007], ["Ga", 0.0, 0.0, 0.2578], ["Ga", 0.25, 0.25, 0.2578], ["Ga", 0.0, 0.5, 0.2578], ["Ga", 0.25, 0.75, 0.2578], ["Ga", 0.5, 0.0, 0.2578], ["Ga", 0.75, 0.25, 0.2578], ["Ga", 0.5, 0.5, 0.2578], ["Ga", 0.75, 0.75, 0.2578], ["As", 0.125, 0.375, 0.2148], ["As", 0.375, 0.125, 0.2148], ["As", 0.125, 0.875, 0.2148], ["As", 0.375, 0.625, 0.2148], ["As", 0.625, 0.375, 0.2148], ["As", 0.875, 0.125, 0.2148], ["As", 0.625, 0.875, 0.2148], ["As", 0.875, 0.625, 0.2148], ["Ga", 0.0, 0.25, 0.1718], ["Ga", 0.25, 0.0, 0.1718], ["Ga", 0.0, 0.75, 0.1718], ["Ga", 0.25, 0.5, 0.1718], ["Ga", 0.5, 0.25, 0.1718], ["Ga", 0.75, 0.0, 0.1718], ["Ga", 0.5, 0.75, 0.1718], ["Ga", 0.75, 0.5, 0.1718], ["As", 0.125, 0.125, 0.1289], ["As", 0.375, 0.375, 0.1289], ["As", 0.125, 0.625, 0.1289], ["As", 0.375, 0.875, 0.1289], ["As", 0.625, 0.125, 0.1289], ["As", 0.875, 0.375, 0.1289], ["As", 0.625, 0.625, 0.1289], ["As", 0.875, 0.875, 0.1289], ["Ga", 0.0003, 0.0013, 0.0851], ["Ga", 0.2493, 0.2466, 0.0822], ["Ga", 0.99, 0.5066, 0.083], ["Ga", 0.2481, 0.7483, 0.0868], ["Ga", 0.4988, 0.0037, 0.0841], ["Ga", 0.7509, 0.2517, 0.0842], ["Ga", 0.5052, 0.4967, 0.0869], ["Ga", 0.7487, 0.7525, 0.0838], ["As", 0.1209, 0.3833, 0.0393], ["As", 0.3778, 0.1172, 0.0342], ["As", 0.1195, 0.8635, 0.0409], ["As", 0.3759, 0.6212, 0.0466], ["As", 0.6316, 0.3886, 0.0383], ["As", 0.877, 0.1247, 0.0397], ["As", 0.6248, 0.8832, 0.0405], ["As", 0.861, 0.6311, 0.0351], ["Ga", 0.0029, 0.2579, 0.9962], ["Ga", 0.2687, 0.9496, 0.9976], ["Ga", 0.9706, 0.7734, 0.9915], ["Ga", 0.2715, 0.4904, 0.0002], ["Ga", 0.4881, 0.2831, 0.9971], ["Ga", 0.7669, 0.979, 0.9929], ["Ga", 0.4895, 0.7531, 0.0043], ["Ga", 0.7038, 0.5562, 0.9832], ["N", 0.9529, 0.0432, 0.8747], ["O", 0.1626, 0.6892, 0.6047], ["O", 0.4965, 0.3545, 0.5652], ["O", 0.3565, 0.8387, 0.6227], ["Tb", 0.5272, 0.7424, 0.9039], ["O", 0.6999, 0.7944, 0.7653], ["Tb", 0.7538, 0.2714, 0.6936], ["N", 0.9667, 0.2264, 0.9437], ["O", 0.2885, 0.4388, 0.8638], ["O", 0.5817, 0.6697, 0.9667], ["Tb", 0.0034, 0.0124, 0.7015], ["Tb", 0.5103, 0.0535, 0.66], ["N", 0.6022, 0.5561, 0.6172], ["N", 0.3581, 0.3559, 0.456], ["Tb", 0.032, 0.2515, 0.7664], ["Tb", 0.9455, 0.4437, 0.5315], ["Tb", 0.6592, 0.2747, 0.5942], ["O", 0.5684, 0.2392, 0.6541], ["Tb", 0.7121, 0.2129, 0.8154], ["N", 0.2819, 0.8037, 0.4871], ["O", 0.7583, 0.2737, 0.8811], ["O", 0.1624, 0.5321, 0.6711], ["Tb", 0.9593, 0.2853, 0.6196], ["O", 0.037, 0.7151, 0.9408], ["N", 0.8265, 0.6037, 0.8403], ["Tb", 0.7984, 0.5685, 0.6132], ["O", 0.7569, 0.553, 0.5395], ["Tb", 0.4531, 0.9826, 0.8249], ["O", 0.6734, 0.188, 0.7474], ["O", 0.3097, 0.1141, 0.6798], ["Tb", 0.2307, 0.7314, 0.9311], ["N", 0.6818, 0.0086, 0.8199], ["Tb", 0.3558, 0.0516, 0.9128], ["O", 0.6252, 0.7088, 0.6883], ["O", 0.8819, 0.842, 0.471], ["O", 0.9175, 0.6692, 0.6585], ["O", 0.1373, 0.6033, 0.4529], ["Tb", 0.1694, 0.4881, 0.5964], ["O", 0.2754, 0.0221, 0.854], ["N", 0.8716, 0.8804, 0.9634], ["O", 0.8498, 0.9627, 0.5467], ["Tb", 0.9979, 0.5982, 0.7974], ["Tb", 0.501, 0.0065, 0.5575], ["O", 0.6466, 0.4318, 0.7231], ["O", 0.3523, 0.3597, 0.9815], ["Tb", 0.8044, 0.7511, 0.7078], ["N", 0.5107, 0.7662, 0.5499], ["N", 0.6105, 0.9592, 0.616], ["O", 0.5202, 0.5469, 0.8815], ["O", 0.1797, 0.1367, 0.4441], ["Tb", 0.302, 0.2643, 0.8329], ["Tb", 0.7497, 0.2747, 0.9474], ["Tb", 0.708, 0.5032, 0.4766], ["O", 0.5234, 0.6313, 0.789], ["O", 0.511, 0.9597, 0.7195], ["O", 0.1142, 0.2149, 0.829], ["N", 0.507, 0.5325, 0.4858], ["Tb", 0.4941, 0.2612, 0.5083], ["Tb", 0.4966, 0.7585, 0.483], ["N", 0.7718, 0.5121, 0.934], ["O", 0.9795, 0.4845, 0.5958], ["N", 0.347, 0.132, 0.5209], ["O", 0.1177, 0.061, 0.7602], ["Tb", 0.698, 0.5506, 0.7762], ["Tb", 0.2643, 0.5036, 0.4945], ["Tb", 0.292, 0.7694, 0.5608], ["Tb", 0.7786, 0.7661, 0.5316], ["Tb", 0.3186, 0.0074, 0.4725], ["O", 0.3499, 0.8754, 0.7777], ["O", 0.6982, 0.2955, 0.4773], ["Tb", 0.8088, 0.8138, 0.8201], ["O", 0.9955, 0.0801, 0.4894], ["N", 0.8784, 0.6028, 0.7453], ["N", 0.3834, 0.6414, 0.7053], ["O", 0.8455, 0.4128, 0.658], ["O", 0.3445, 0.7224, 0.8791], ["Tb", 0.0941, 0.0041, 0.8294], ["O", 0.9472, 0.2067, 0.7066], ["O", 0.5605, 0.3059, 0.9468], ["N", 0.4171, 0.1498, 0.7857], ["O", 0.7238, 0.7995, 0.8851], ["N", 0.508, 0.946, 0.891], ["Tb", 0.9796, 0.5112, 0.6953], ["Tb", 0.5135, 0.5471, 0.5568], ["Tb", 0.86, 0.6797, 0.9112], ["N", 0.1392, 0.4022, 0.5287], ["O", 0.3943, 0.3776, 0.6964], ["O", 0.9935, 0.9733, 0.6345], ["Tb", 0.0183, 0.9006, 0.5158], ["O", 0.6318, 0.3888, 0.8094], ["Tb", 0.4947, 0.7622, 0.7414], ["N", 0.1714, 0.2754, 0.6083], ["Tb", 0.9616, 0.2383, 0.8715], ["N", 0.5086, 0.9576, 0.4769], ["O", 0.7222, 0.0837, 0.9514], ["Tb", 0.3684, 0.5767, 0.8287], ["O", 0.0775, 0.43, 0.7492], ["O", 0.3585, 0.4094, 0.7846], ["O", 0.3708, 0.8302, 0.9717], ["O", 0.205, 0.6252, 0.7829], ["O", 0.8273, 0.946, 0.7091], ["O", 0.9027, 0.475, 0.4662], ["N", 0.1678, 0.8777, 0.6947], ["Tb", 0.2242, 0.9917, 0.629], ["Tb", 0.798, 0.9966, 0.6099], ["Tb", 0.9989, 0.0214, 0.9388], ["N", 0.8745, 0.2754, 0.5585], ["Tb", 0.8076, 0.1458, 0.5153], ["O", 0.1944, 0.9721, 0.9463], ["Tb", 0.698, 0.9912, 0.8913], ["O", 0.6897, 0.7016, 0.4701], ["O", 0.1537, 0.9211, 0.5676], ["O", 0.3169, 0.5717, 0.5559], ["Tb", 0.9975, 0.7836, 0.6095], ["Tb", 0.6938, 0.4694, 0.8712], ["O", 0.7972, 0.1758, 0.6353], ["N", 0.0101, 0.8151, 0.8017], ["Tb", 0.6788, 0.9945, 0.7507], ["O", 0.3887, 0.0895, 0.6078], ["Tb", 0.1741, 0.2152, 0.5417], ["Tb", 0.315, 0.0427, 0.7405], ["Tb", 0.1742, 0.8024, 0.7616], ["Tb", 0.5005, 0.3141, 0.7551], ["N", 0.6319, 0.1455, 0.5462], ["Tb", 0.265, 0.4931, 0.7318], ["O", 0.8881, 0.2676, 0.8069], ["O", 0.963, 0.736, 0.546], ["Tb", 0.5744, 0.7701, 0.6205], ["O", 0.7771, 0.7693, 0.6012], ["O", 0.3774, 0.2286, 0.8923], ["Tb", 0.5327, 0.5243, 0.6798], ["Tb", 0.3977, 0.4121, 0.9171], ["Tb", 0.3491, 0.2645, 0.6409], ["Tb", 0.2516, 0.7188, 0.6648], ["O", 0.2757, 0.5593, 0.9499]]}, "structure_after_r2scan": {"lattice_angstrom": [[11.336, 0.0, 0.0], [0.0, 11.336, 0.0], [0.0, 0.0, 32.984]], "sites_fractional": [["Ga", 0.0344, 0.0601, 0.4377], ["Ga", 0.2656, 0.2532, 0.4229], ["Ga", 0.009, 0.5135, 0.4297], ["Ga", 0.2202, 0.7292, 0.4394], ["Ga", 0.5597, 0.0248, 0.4297], ["Ga", 0.6957, 0.2141, 0.4265], ["Ga", 0.4584, 0.4609, 0.4346], ["Ga", 0.7849, 0.7659, 0.4333], ["As", 0.1234, 0.3761, 0.3863], ["As", 0.3896, 0.114, 0.3848], ["As", 0.1196, 0.8817, 0.3944], ["As", 0.3691, 0.6258, 0.3914], ["As", 0.6163, 0.3794, 0.387], ["As", 0.8774, 0.134, 0.3918], ["As", 0.6454, 0.8706, 0.3868], ["As", 0.8812, 0.6298, 0.3858], ["Ga", 0.9998, 0.2532, 0.3441], ["Ga", 0.2491, 0.9953, 0.3459], ["Ga", 0.0047, 0.7577, 0.3447], ["Ga", 0.25, 0.5031, 0.3447], ["Ga", 0.4993, 0.2498, 0.3426], ["Ga", 0.7592, 0.0039, 0.3446], ["Ga", 0.4995, 0.7485, 0.3465], ["Ga", 0.7518, 0.5022, 0.3445], ["As", 0.125, 0.125, 0.3007], ["As", 0.375, 0.375, 0.3007], ["As", 0.125, 0.625, 0.3007], ["As", 0.375, 0.875, 0.3007], ["As", 0.625, 0.125, 0.3007], ["As", 0.875, 0.375, 0.3007], ["As", 0.625, 0.625, 0.3007], ["As", 0.875, 0.875, 0.3007], ["Ga", 0.0, 0.0, 0.2578], ["Ga", 0.25, 0.25, 0.2578], ["Ga", 0.0, 0.5, 0.2578], ["Ga", 0.25, 0.75, 0.2578], ["Ga", 0.5, 0.0, 0.2578], ["Ga", 0.75, 0.25, 0.2578], ["Ga", 0.5, 0.5, 0.2578], ["Ga", 0.75, 0.75, 0.2578], ["As", 0.125, 0.375, 0.2148], ["As", 0.375, 0.125, 0.2148], ["As", 0.125, 0.875, 0.2148], ["As", 0.375, 0.625, 0.2148], ["As", 0.625, 0.375, 0.2148], ["As", 0.875, 0.125, 0.2148], ["As", 0.625, 0.875, 0.2148], ["As", 0.875, 0.625, 0.2148], ["Ga", 0.0, 0.25, 0.1718], ["Ga", 0.25, 0.0, 0.1718], ["Ga", 0.0, 0.75, 0.1718], ["Ga", 0.25, 0.5, 0.1718], ["Ga", 0.5, 0.25, 0.1718], ["Ga", 0.75, 0.0, 0.1718], ["Ga", 0.5, 0.75, 0.1718], ["Ga", 0.75, 0.5, 0.1718], ["As", 0.125, 0.125, 0.1289], ["As", 0.375, 0.375, 0.1289], ["As", 0.125, 0.625, 0.1289], ["As", 0.375, 0.875, 0.1289], ["As", 0.625, 0.125, 0.1289], ["As", 0.875, 0.375, 0.1289], ["As", 0.625, 0.625, 0.1289], ["As", 0.875, 0.875, 0.1289], ["Ga", 0.0011, 0.9996, 0.0855], ["Ga", 0.2495, 0.2457, 0.0824], ["Ga", 0.9895, 0.5056, 0.0833], ["Ga", 0.2474, 0.7487, 0.0876], ["Ga", 0.4988, 0.0026, 0.0847], ["Ga", 0.7509, 0.2521, 0.0848], ["Ga", 0.5058, 0.4957, 0.0876], ["Ga", 0.7495, 0.7507, 0.0841], ["As", 0.1199, 0.3816, 0.041], ["As", 0.3758, 0.1135, 0.0358], ["As", 0.1143, 0.8571, 0.0424], ["As", 0.3751, 0.6201, 0.0491], ["As", 0.6319, 0.3867, 0.04], ["As", 0.8752, 0.1232, 0.0419], ["As", 0.6249, 0.8804, 0.0422], ["As", 0.8591, 0.6252, 0.0363], ["Ga", 0.0018, 0.2542, 0.9985], ["Ga", 0.2678, 0.9417, 0.0014], ["Ga", 0.9658, 0.7652, 0.9921], ["Ga", 0.2717, 0.4892, 0.0032], ["Ga", 0.4876, 0.2779, 0.0001], ["Ga", 0.766, 0.9776, 0.996], ["Ga", 0.4909, 0.7478, 0.0068], ["Ga", 0.7024, 0.5454, 0.9848], ["N", 0.9564, 0.0313, 0.8792], ["O", 0.157, 0.6595, 0.6057], ["O", 0.5015, 0.3328, 0.5612], ["O", 0.3522, 0.8119, 0.6243], ["Tb", 0.5309, 0.7218, 0.9058], ["O", 0.6943, 0.7666, 0.7667], ["Tb", 0.7484, 0.249, 0.695], ["N", 0.9676, 0.2194, 0.9465], ["O", 0.2795, 0.4218, 0.8675], ["O", 0.5811, 0.6591, 0.9704], ["Tb", 0.9989, 0.9925, 0.7027], ["Tb", 0.5067, 0.0361, 0.6626], ["N", 0.5957, 0.5316, 0.6182], ["N", 0.3619, 0.3404, 0.4575], ["Tb", 0.0322, 0.2269, 0.768], ["Tb", 0.9394, 0.4144, 0.5313], ["Tb", 0.6551, 0.2546, 0.5951], ["O", 0.563, 0.2237, 0.6551], ["Tb", 0.7119, 0.1884, 0.8174], ["N", 0.2755, 0.7922, 0.4893], ["O", 0.7576, 0.2566, 0.8829], ["O", 0.1583, 0.5012, 0.6733], ["Tb", 0.9557, 0.2596, 0.621], ["O", 0.0357, 0.706, 0.9434], ["N", 0.8265, 0.5737, 0.8426], ["Tb", 0.795, 0.546, 0.6132], ["O", 0.7472, 0.5291, 0.5402], ["Tb", 0.4483, 0.9539, 0.8291], ["O", 0.6698, 0.1635, 0.7498], ["O", 0.2966, 0.0906, 0.6829], ["Tb", 0.2308, 0.73, 0.9331], ["N", 0.6867, 0.9814, 0.823], ["Tb", 0.3636, 0.0359, 0.9179], ["O", 0.6203, 0.6794, 0.6906], ["O", 0.8794, 0.8294, 0.4715], ["O", 0.9153, 0.6436, 0.6593], ["O", 0.1326, 0.5948, 0.455], ["Tb", 0.1646, 0.4612, 0.5956], ["O", 0.2772, 0.0022, 0.86], ["N", 0.8707, 0.8798, 0.9678], ["O", 0.8506, 0.9359, 0.5472], ["Tb", 0.9965, 0.5682, 0.7988], ["Tb", 0.4919, 0.9821, 0.5608], ["O", 0.6435, 0.4081, 0.7255], ["O", 0.3514, 0.3564, 0.9871], ["Tb", 0.8009, 0.7286, 0.7079], ["N", 0.5107, 0.7501, 0.5506], ["N", 0.6046, 0.9368, 0.6194], ["O", 0.5142, 0.5273, 0.8843], ["O", 0.177, 0.1344, 0.4473], ["Tb", 0.3011, 0.2444, 0.8371], ["Tb", 0.7482, 0.2646, 0.9485], ["Tb", 0.7044, 0.4892, 0.4764], ["O", 0.5194, 0.6106, 0.7926], ["O", 0.5017, 0.9363, 0.7217], ["O", 0.1145, 0.1926, 0.831], ["N", 0.5018, 0.5285, 0.4851], ["Tb", 0.4932, 0.2298, 0.5076], ["Tb", 0.4939, 0.7426, 0.4836], ["N", 0.7688, 0.4949, 0.9362], ["O", 0.9725, 0.4547, 0.5958], ["N", 0.341, 0.1052, 0.5237], ["O", 0.1153, 0.031, 0.7633], ["Tb", 0.6935, 0.5299, 0.7768], ["Tb", 0.2597, 0.4852, 0.4948], ["Tb", 0.2872, 0.745, 0.5629], ["Tb", 0.7735, 0.7495, 0.5329], ["Tb", 0.308, 0.9922, 0.472], ["O", 0.3426, 0.8502, 0.7811], ["O", 0.6972, 0.2729, 0.4793], ["Tb", 0.8061, 0.7888, 0.821], ["O", 0.0077, 0.0577, 0.4936], ["N", 0.8771, 0.5841, 0.7471], ["N", 0.3792, 0.6134, 0.7071], ["O", 0.837, 0.3911, 0.6586], ["O", 0.3449, 0.7098, 0.8811], ["Tb", 0.0949, 0.9831, 0.8333], ["O", 0.9447, 0.1883, 0.7081], ["O", 0.5583, 0.3005, 0.9501], ["N", 0.4168, 0.1242, 0.7906], ["O", 0.7277, 0.7735, 0.8876], ["N", 0.5141, 0.9266, 0.8952], ["Tb", 0.9739, 0.4854, 0.6962], ["Tb", 0.5138, 0.5265, 0.5563], ["Tb", 0.8663, 0.6498, 0.909], ["N", 0.1343, 0.3789, 0.5287], ["O", 0.3884, 0.3478, 0.7012], ["O", 0.9849, 0.9528, 0.6366], ["Tb", 0.023, 0.8692, 0.5152], ["O", 0.6278, 0.3655, 0.8112], ["Tb", 0.4883, 0.7371, 0.7429], ["N", 0.1623, 0.2482, 0.6086], ["Tb", 0.963, 0.2243, 0.8731], ["N", 0.5035, 0.9534, 0.4762], ["O", 0.7154, 0.0743, 0.954], ["Tb", 0.3598, 0.5595, 0.8308], ["O", 0.0698, 0.4099, 0.7535], ["O", 0.3545, 0.3869, 0.7889], ["O", 0.3703, 0.825, 0.9762], ["O", 0.2009, 0.6039, 0.7852], ["O", 0.8265, 0.9235, 0.7145], ["O", 0.8988, 0.4625, 0.4661], ["N", 0.1606, 0.8493, 0.6953], ["Tb", 0.217, 0.9649, 0.6319], ["Tb", 0.793, 0.9762, 0.6097], ["Tb", 0.0026, 0.0142, 0.9428], ["N", 0.8797, 0.2408, 0.5583], ["Tb", 0.8069, 0.1145, 0.5156], ["O", 0.1966, 0.9619, 0.95], ["Tb", 0.7065, 0.9676, 0.8947], ["O", 0.6878, 0.6891, 0.4709], ["O", 0.1426, 0.8871, 0.5719], ["O", 0.3153, 0.5481, 0.5565], ["Tb", 0.9944, 0.7629, 0.6098], ["Tb", 0.6862, 0.447, 0.8718], ["O", 0.7894, 0.1527, 0.6369], ["N", 0.009, 0.7919, 0.8085], ["Tb", 0.6726, 0.969, 0.7534], ["O", 0.3832, 0.0665, 0.6116], ["Tb", 0.1584, 0.1885, 0.5407], ["Tb", 0.3151, 0.0189, 0.7438], ["Tb", 0.1653, 0.7822, 0.7641], ["Tb", 0.497, 0.2911, 0.7586], ["N", 0.6316, 0.1144, 0.5492], ["Tb", 0.2599, 0.4682, 0.7346], ["O", 0.8885, 0.2435, 0.8086], ["O", 0.9565, 0.7093, 0.5465], ["Tb", 0.5684, 0.747, 0.6226], ["O", 0.7719, 0.7482, 0.6032], ["O", 0.3749, 0.2148, 0.8977], ["Tb", 0.5275, 0.4954, 0.6811], ["Tb", 0.3918, 0.4016, 0.9205], ["Tb", 0.3349, 0.2396, 0.6443], ["Tb", 0.2453, 0.6894, 0.6661], ["O", 0.2779, 0.5579, 0.9532]]}, "definitions": "The barrier for holes is the channel's valence edge less the insulator's, and that for electrons is the insulator's conduction edge less the channel's. By our own rule, the glass's valence edge passes over one filled level for every 20 anions, which in oxides usually puts it 0.2 to 0.7 eV under the highest, and with nitrogen can put it further. Its conduction edge passes over up to as many empty levels that are spread over fewer than ten atoms.", "run_times": ["r²SCAN and HSE06 on the channel's crystal in our DFT code (8 atoms): 46 s on 16 vCPUs (Intel Xeon).", "melt, quench and vibrations of the glass with PET-MAD, 6 runs (99 atoms): 1,347 to 2,157 s each on 4 vCPUs (AMD EPYC).", "r²SCAN relaxation of the glass in our DFT code, 6 runs (99 atoms): 124 to 620 s each on 16 vCPUs (AMD EPYC, Intel Xeon).", "levels of the glass in our DFT code, once with HSE06 and twice with dielectric-dependent PBE0, 6 runs (99 atoms): 419 to 729 s each on 16 vCPUs (Intel Xeon).", "melt and quench of the insulator on the channel with PET-MAD, 10 runs (223 atoms): 815 to 1,514 s each on 16 vCPUs (AMD EPYC).", "r²SCAN relaxation of the stack in our DFT code, 10 runs (223 atoms): 268 to 580 s each on 16 vCPUs (AMD EPYC, Intel Xeon)."]}